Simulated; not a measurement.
{"formula": "ZrSn(PO4)2", "space_group": "C2/m", "property": "Bader charges", "method": {"name": "r²SCAN, with Bader's analysis of the density", "program": "our DFT code", "known_error": "In our tests on over 100 crystals, our DFT code's and VASP's mean charges of an element differed by 0.01 e in the median, and by about 0.3 e at most, in perchlorates, where our DFT code's match a calculation with all the electrons."}, "notes": ["A Bader charge is not an oxidation state: in a salt it's usually smaller, and in an alloy it also counts how the atoms share the space.", "Our own script averages the atoms' charges, and gives any maximum of the density on a bond between two like atoms of a non-metal or metalloid to those atoms.", "The values leave out spin–orbit coupling.", "The remaining notes are on the crystal's structure and ground state.", "The gap in r²SCAN is typically 20 to 30% too narrow, by our tests."], "values": {"mean_charges_e": {"Zr": 2.8, "Sn": 1.61, "P": 3.88, "O": -1.52}, "mean_basin_volumes_Å3": {"Zr": 10.0, "Sn": 20.9, "P": 2.8, "O": 16.1}}, "structure": {"cell": {"a": 8.357, "b": 5.371, "c": 7.499, "beta": 89.8}, "sites": [["Zr", "2a", 0, 0, 0], ["Sn", "2c", 0, 0, 0.5], ["P", "4i", 0.356, 0, 0.77], ["O", "4i", 0.2334, 0, 0.923], ["O", "4i", 0.2837, 0, 0.5866], ["O", "8j", 0.0373, 0.2647, 0.2038]], "relaxed_in": "r²SCAN", "starting_structure": "a calculated one from the Alexandria database"}, "ground_state": {"method": "r²SCAN", "program": "our DFT code", "energy_above_hull_meV_per_atom": 59, "magnetic_order": "none"}, "run_times": {"this_property": ["Our DFT code, r²SCAN single point with Bader charges (12 atoms, 240 k-points): 32 s on 4 vCPUs (AMD EPYC)."]}}